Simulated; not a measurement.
{"step": "CH2CCCHCHC* + O* → CHCCCHCHC* + OH*", "face": "Ir(211)", "about": "Part of a network of reactions for the thermal atomic layer deposition of Ir on itself. The slab was cut from the crystal at rev-vdW-DF2's lattice (a = 3.859 Å), and is 8.5 Å thick, with its lowest 50% of atoms held. It has (111) terraces three atoms wide, between (100) steps. In rev-vdW-DF2's tests of this slab with Cl, CO and an adatom, a finer k-mesh than the energies' moved an energy of adsorption by up to 0.008 eV (0.4%), a wider cell (where the site was the same) by 0.009 eV (0.5%), and more held layers by 0.02 eV (1.2%), where the percentages are of those energies' mean size.", "method": "Plane-wave PAW DFT in our DFT code. rev-vdW-DF2 made the structures and vibrations, from starts that learned potentials proposed, and r²SCAN+rVV10, optB88-vdW and RPBE are single points on those structures. optB88-vdW is close kin to rev-vdW-DF2, so their agreement shows little, and RPBE has no dispersion, so it binds large fragments too weakly. A star marks what is adsorbed. Each fragment is alone in its cell on a clean face, where a film that grows is crowded and rough. Energies are electronic, with no zero-point energy unless they say so. The slab is Ir72, with its lowest 36 atoms held, in a cell of 1.09 nm² by 25 Å, with a dipole correction. Its k-mesh is 2×2 shifted for structures and 3×3 shifted for energies, which are extrapolated from a Gaussian smearing of 0.2 eV. Each energy had a search for lower electronic states. rev-vdW-DF2's also tested for a magnet, and the other methods have spin only where it found one. Wavenumbers are with the slab held still, so by the reduced mass the stretch of a bond to one of its atoms is too low, by up to about half where that atom is much the lighter. Reactants and products are each at their lowest found, and apart, from runs that aren't among those timed here. Atoms count as bonded within 1.22 times the sum of their covalent radii plus 0.1 Å, and hollows of different stacking aren't told apart.", "search": "The learned potential PET-MAD began 18 scans and 40 guesses with the bonds half made, and refined the lowest, which it also tried at 24 other places. Another learned potential climbed from 32 copies of the lowest tops. DFT tried 4 of the lowest paths, and a lower one may exist. Moves between sites and conformers are taken to be faster than the step. One calculator jumped between all these structures, which is the likely cause of any warning on its trajectory's energy.", "known_errors": ["Against 15 barriers of small molecules on Ru, Rh, Ir and NiAl, derived from measurements (three are those of functionals that match molecular beams, one of them RPBE), the mean absolute error was 0.41 eV (46% of the mean size) in rev-vdW-DF2, 0.50 (55%) in r²SCAN+rVV10, 0.35 (39%) in optB88-vdW and 0.16 (18%) in RPBE. On average rev-vdW-DF2 put the 7 from the gas 0.56 eV (77%) too low, the 5 splittings on the surface 0.29 eV (31%) too low and the 3 recombinations 0.28 eV (22%) too high. In rev-vdW-DF2, 29 differences between them of over 0.2 eV (0.87 on average) were 58% off, and 86% had the right sign. So rev-vdW-DF2 missed our pass mark (0.2 eV and 25%, with differences under 50% off and 85% right in sign). RPBE met it. Trends between faces are barely tested. No measured case had a halogen, a precursor or a large ligand, or was on Mo or a silicide.", "A random 162 steps were searched again on PET-MAD alone, about three times as hard and from another seed. In rev-vdW-DF2 its top was over 0.1 eV lower (about 14% of a typical barrier) in 24, and that much higher in 11. Only 10 of the lower ones were converged saddles that lead to the products, and those were at most 0.5 eV lower.", "As a test of the program alone, VASP made r²SCAN+rVV10 single points on the same structures for 1099 steps of smaller fragments without spin. Its barriers differed from our DFT code's by a mean 0.004 eV (0.6% of their mean size), and by at most 0.03."], "outcome": "The top is a saddle that was converged on DFT's forces, with a negative curvature along its mode. DFT relaxations from its two sides gave the structures before and after it. Those could stop at 0.05 eV/Å, so either may be a shelf and no true minimum.", "top_above_the_reactants_eV": {"rev-vdW-DF2": 1.91, "r²SCAN+rVV10": 2.1, "optB88-vdW": 1.78, "RPBE": 1.74, "range": "0.36 eV, 19% of their mean size (0.32 eV without RPBE)"}, "reaction_energy_eV": {"rev-vdW-DF2": -0.04, "r²SCAN+rVV10": -0.1, "optB88-vdW": -0.08, "RPBE": -0.09, "range": "0.06 eV, of values near zero (0.06 eV without RPBE)", "signs": "agree"}, "rates": {"about": "By transition-state theory, at kT/h over the highest in free energy of the top and the two sides, with no tunnelling, diffusion or count of equivalent paths. Where two fragments meet, a constant is per site, and is to be multiplied by both coverages. The adsorbate's atoms vibrate harmonically on a rigid slab, with imaginary modes and those under 50 cm⁻¹ raised to that, which understates the entropy of what is loosely bound.", "°C": [200, 300, 400], "forward": {"rev-vdW-DF2_zero_point_change_to_the_top_eV": -0.13, "rev-vdW-DF2_prefactor_over_the_top_at_300_°C_per_s": "2.2e+13", "log10_rate_constant_per_s": {"rev-vdW-DF2": [-5.7, -2.4, 0.0], "r²SCAN+rVV10": [-7.8, -4.0, -1.4], "optB88-vdW": [-4.4, -1.2, 1.0], "RPBE": [-3.9, -0.8, 1.3], "range": [3.9, 3.2, 2.7], "range_without_RPBE": [3.4, 2.8, 2.4]}}, "backward": {"rev-vdW-DF2_zero_point_change_to_the_top_eV": -0.14, "rev-vdW-DF2_prefactor_over_the_top_at_300_°C_per_s": "6.6e+12", "log10_rate_constant_per_s": {"rev-vdW-DF2": [-6.5, -3.1, -0.7], "r²SCAN+rVV10": [-9.2, -5.3, -2.6], "optB88-vdW": [-5.6, -2.3, -0.1], "RPBE": [-5.1, -2.0, 0.2], "range": [4.1, 3.3, 2.8], "range_without_RPBE": [3.6, 3.0, 2.5]}}}, "in_rev-vdW-DF2": {"apart": {"CH2CCCHCHC*": "C to 3 Ir; C to 1 Ir (×3); C to 2 Ir (×2)", "O*": "O to 2 Ir", "CHCCCHCHC*": "C to 3 Ir; C to 1 Ir; C to 2 Ir (×2)", "OH*": "O to 2 Ir"}, "along_the_path": {"before": {"eV_against_the_top_on_the_structures_mesh": -0.95, "parting_C8–H9_Å": 1.1, "forming_H9–O11_Å": 2.81, "bonded": "C to 3 Ir; C to 1 Ir (×3); O to 2 Ir"}, "top": {"eV_against_the_top_on_the_structures_mesh": 0.0, "parting_C8–H9_Å": 1.33, "forming_H9–O11_Å": 1.26, "bonded": "C to 3 Ir; C to 1 Ir (×3); O to 1 Ir"}, "after": {"eV_against_the_top_on_the_structures_mesh": -1.36, "parting_C8–H9_Å": 3.38, "forming_H9–O11_Å": 0.98, "bonded": "C to 3 Ir; C to 1 Ir; C to 2 Ir (×2); O to 1 Ir"}}, "at_the_top": {"bonds_to_the_slab_Å": {"C1–Ir(s)": [1.96, 2.0, 2.16], "C6–Ir(s)": [2.01], "C7–Ir(s)": [2.05], "C8–Ir(s)": [2.04], "O11–Ir(s)": [1.83]}, "own_bonds_Å": {"C1–C2": 1.43, "C2–C4": 1.38, "C4–C6": 1.41, "C6–C7": 1.39, "C7–C8": 1.41, "C8–H9": 1.33}, "bader_charge_e": -1.08, "bader_charges_e": {"C1": -0.39, "C2": 0.0, "C4": 0.01, "C6": -0.11, "C7": -0.14, "C8": -0.27, "O11": -0.76}, "work_function_eV": {"clean": 5.53, "with_it": 4.99}, "d_band_centre_of_the_bonded_atoms_when_clean_eV": -2.02, "largest_move_of_a_slab_atom_Å": 0.26, "wavenumbers_cm-1": "1384i 95 142 192 201 272 329 361 407 416 503 530 548 563 676 706 734 744 822 881 970 1003 1064 1091 1141 1178 1266 1349 1413 1448 2983 3069 3102", "structure_Å": "C1 0.00 0.00 1.13; C2 -0.42 -0.33 2.45; H3 0.04 0.15 3.32; C4 -1.47 -1.22 2.49; H5 -1.98 -1.51 3.41; C6 -1.92 -1.63 1.21; C7 -3.16 -2.16 0.88; C8 -4.13 -2.85 1.64; H9 -5.22 -2.12 1.83; H10 -3.85 -3.31 2.59; O11 -6.34 -1.55 1.73; Ir(s) -0.93 -1.13 -0.46; Ir(s) -0.60 1.58 0.06; Ir(s) 1.61 -0.25 0.04; Ir(s) -3.37 -1.98 -1.15; Ir(s) -4.85 -3.89 0.04; Ir(s) -6.94 -2.03 0.07"}}, "run_times": ["a search for a fragment's poses with the learned potential PET-MAD (82 atoms): 542 s on 16 vCPUs (AMD EPYC).", "a search for a step's saddles with the learned potential PET-MAD (83 atoms): 518 s on 16 vCPUs (AMD EPYC).", "rev-vdW-DF2 search for a saddle and its ends in our DFT code, with the learned potential PET-MAD choosing the steps, 2 runs (83 atoms): 660 to 856 s each on 16 vCPUs (AMD EPYC, Intel Xeon).", "rev-vdW-DF2 relaxation of a slab in our DFT code (72 atoms): 37 s on 16 vCPUs (AMD EPYC).", "rev-vdW-DF2 single point on a slab in our DFT code, with a search for lower electronic states, 3 runs (72 to 83 atoms): 23 to 420 s each on 16 vCPUs (AMD EPYC, Intel Xeon).", "r²SCAN+rVV10 single point on a slab in our DFT code, with a search for lower electronic states, 2 runs (72 to 83 atoms): 120 to 334 s each on 16 vCPUs (AMD EPYC, Intel Xeon).", "optB88-vdW single point on a slab in our DFT code, with a search for lower electronic states, 2 runs (72 to 83 atoms): 48 to 65 s each on 16 vCPUs (AMD EPYC).", "RPBE single point on a slab in our DFT code, with a search for lower electronic states, 2 runs (72 to 83 atoms): 37 to 62 s each on 16 vCPUs (AMD EPYC, Intel Xeon).", "searches for saddles and their ends with a learned potential, and not DFT (83 atoms): 23 s on one shared H100.", "rev-vdW-DF2 force constants of an adsorbate by finite differences in our DFT code, 2 runs (83 atoms): 969 to 1,942 s each on 16 vCPUs (Intel Xeon)."]}